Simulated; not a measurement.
{"formula": "Ba2In2Sn2As", "space_group": "C2/m", "property": "optical response and colour of a metal", "method": {"name": "r²SCAN", "program": "dft", "known_error": "In our tests on 21 metals, its reflectance near 633 nm missed the measured one by 4 percentage points in the median, but by 19 to 28 in copper, TiN and AuAl₂, and in an earlier test by 38 in VN."}, "notes": ["The spectrum is that of independent particles, without local fields or spin–orbit coupling. The free electrons' damping isn't calculated, but taken as 0.1 eV. The transitions between bands are smeared by 0.1 eV, and their lifetimes, which would smooth peaks and dips, are left out.", "A reflectance is a flat surface's at normal incidence, and the colour is that of its mirror reflection in daylight. They and ε are means over polarisations. The film is free-standing and has that mean ε, and the sunlight is AM1.5G. The sphere is far smaller than the wavelength, and a value for a range is a mean over photon energy.", "The lowest plasmon is taken as the first energy at which ε₁ rises through zero with an ε₂ under 2, or under 5 if that zero is sharp. The strongest peak of energy loss can lie far higher. Over 8 eV ε₁ often grazes zero, so the plasmon can be many eV wide, and another zero could have counted. Its energy hasn't been tested against measurement."], "structure": {"cell": {"a": 13.242, "b": 4.347, "c": 8.409, "beta": 107.59}, "sites": [["Ba", "4i", 0.4982, 0, 0.2747], ["In", "4i", 0.2128, 0, 0.1274], ["Sn", "4i", 0.2024, 0, 0.5754], ["As", "2a", 0, 0, 0]], "relaxed_in": "r²SCAN", "starting_structure": "a calculated one from the Alexandria database"}, "values": {"unscreened_plasma_energy_of_free_electrons_eV": 3.21, "least_unscreened_plasma_energy_over_polarisations_eV": 0.96, "polarisation_of_plasmon_and_onset": "in the direction in which the crystal conducts best", "lowest_plasmon_eV": 10.91, "interband_onset_eV": null, "reflectance_percent": {"450 nm": 54, "550 nm": 52, "633 nm": 51, "650 nm": 52}, "permittivity_at_633_nm": {"ε1": 2.8, "ε2": 17}, "interband_ε2": {"0.5 eV": 31, "0.75 eV": 24, "1 eV": 23, "1.25 eV": 19, "1.5 eV": 19, "2 eV": 16, "3 eV": 13, "5 eV": 5.4}, "colour_CIELAB": {"L*": 77, "a*": 1, "b*": -2, "C*": 2}, "sunlight_absorbed_by_an_opaque_piece_percent": 46, "daylight_through_a_10_nm_film_percent": 28, "width_of_hyperbolic_range_eV": 0.06, "absorption_of_a_small_sphere_in_water_um2_per_um3": {"400 to 700 nm": 16, "700 to 1350 nm": 4.9}, "mean_interband_ε2_from_800_to_2500_nm": 22}, "ground_state": {"method": "r²SCAN", "program": "dft", "energy_above_hull_meV_per_atom": 116, "magnetic_order": "none"}, "notes_on_the_results": {"notes": ["The free electrons' plasma energy is 3.21 eV (3.9 along c, 3.8 along b and 1.0 perpendicular to the bc plane). The plasmon is given for light polarised in the direction in which the crystal conducts best. With the transitions between bands, the lowest plasmon lies at 10.91 eV, where that polarisation's ε₁ rises through zero and ε₂, with the free electrons' part, is 0.46.", "Up to 8 eV, the mean ε₂ of the transitions between bands has a local peak of 30 at 0.5 eV. For light polarised in the direction in which the crystal conducts best, the ε₂ of the transitions between bands is already over 1 at 0.3 eV, the lowest energy that is looked at, so no onset is given. A clear window, in which it stays under 1 just above the plasmon, is looked for only where the plasmon lies under 5 eV.", "At 633 nm, by axis, ε is −5.4 + 16i along c, 0.39 + 19i along b and 13 + 15i perpendicular to the bc plane. Depending on the polarisation, the reflectance runs from 44 to 58%, a contrast of 14 points.", "The absorption of a small sphere of it in water has no strong, clear peak between 0.5 and 5 eV, but rises to 90 μm² per μm³ by 5 eV. The sphere's plasmon needs ε₁ near −3.5 and a small ε₂.", "From 0.3 eV, the lowest energy that is looked at, to 0.36 eV the crystal is hyperbolic: ε₁ is negative for one polarisation and positive for another, and in both larger in size than ε₂. The loss matters least at 0.30 eV, where ε is −98 + 74i along b and 13 + 6.7i nearly perpendicular to the bc plane. Its upper end is set by the negative ε₁, and just beyond it ε is −56 + 57i along b."]}, "run_times": {"this_property": ["r²SCAN single point with independent-particle optics (7 atoms, 288 k-points, 118 bands, k·p interpolation between the k-points): 2.2 min on 4 vCPUs (Intel Xeon)."]}}